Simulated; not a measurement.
{"formula": "Tl2PbMo2O8", "space_group": "R-3m", "property": "elastic stiffness", "method": {"name": "r²SCAN, from the stresses under strains of about 1% with the atoms relaxed, at 0 K", "program": "dft", "known_error": "In our tests of r²SCAN on semiconductors and insulators without moments, the bulk modulus was typically 6% from the measured one (167 crystals), and the shear modulus 4%, mostly too high (57)."}, "notes": ["The constants are the independent ones, in Voigt's notation, with x along a and y in the plane of a and b.", "The values leave out spin–orbit coupling.", "The remaining notes are on the crystal's structure and ground state.", "In a wide-gap oxide of Ti, V, Nb, Ta, Mo or W, the gap in r²SCAN is typically 0 to 15% below the measured edge of absorption, by our tests.", "With spin–orbit coupling a gap in r²SCAN is usually too narrow, so it needn't be nearer the real one than the gap without."], "values": {"bulk_modulus_GPa": null, "shear_modulus_GPa": null, "young_modulus_GPa": null, "poisson_ratio": null, "elastically_stable": false, "elastic_constants_GPa": {"C11": 52.7, "C12": 32.9, "C13": 32.5, "C33": 82.8, "C44": 0.0, "C14": 5.0}, "density_g_per_cm3": 6.81}, "structure": {"cell": {"a": 6.05, "c": 21.601}, "sites": [["Tl", "6c", 0, 0, 0.1922], ["Pb", "3a", 0, 0, 0], ["Mo", "6c", 0, 0, 0.3948], ["O", "6c", 0, 0, 0.314], ["O", "18h", 0.1612, 0.8388, 0.5794]], "relaxed_in": "r²SCAN", "starting_structure": "a calculated one from the Materials Cloud three-dimensional crystals database, as copied in the data set Massive Atomic Diversity"}, "ground_state": {"method": "r²SCAN", "program": "dft", "energy_above_hull_meV_per_atom": 25, "magnetic_order": "none"}, "notes_on_the_results": {"notes": ["The crystal is mechanically unstable, and has no moduli: a strain in the proportions ε₁ = −0.2, ε₂ = 0.2, ε₄ = 1 lowers its energy."]}, "run_times": {"this_property": ["r²SCAN relaxation in a fixed cell for the elastic constants, 5 runs (13 atoms, 108 k-points): from 6 s (1 step) to 19 s (6 steps) on 16 vCPUs (AMD EPYC), summing to 73 s."]}}